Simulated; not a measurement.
{"formula": "LaPt4Zn", "space_group": "F-43m", "property": "optical response and colour of a metal", "method": {"name": "r²SCAN", "program": "dft", "known_error": "In our tests on 21 metals, its reflectance near 633 nm missed the measured one by 4 percentage points in the median, but by 19 to 28 in copper, TiN and AuAl₂, and in an earlier test by 38 in VN."}, "notes": ["The spectrum is that of independent particles, without local fields or spin–orbit coupling. The free electrons' damping isn't calculated, but taken as 0.1 eV. The transitions between bands are smeared by 0.1 eV, and their lifetimes, which would smooth peaks and dips, are left out.", "A reflectance is a flat surface's at normal incidence, and the colour is that of its mirror reflection in daylight. They and ε are means over polarisations. The film is free-standing and has that mean ε, and the sunlight is AM1.5G. The sphere is far smaller than the wavelength, and a value for a range is a mean over photon energy. The dip is the lowest clear local minimum from 390 to 750 nm, and its place is only rough.", "r²SCAN misplaces the f levels of La, so the transitions from or to them are unreliable.", "The lowest plasmon is taken as the first energy at which ε₁ rises through zero with an ε₂ under 2, or under 5 if that zero is sharp. The strongest peak of energy loss can lie far higher. Over 8 eV ε₁ often grazes zero, so the plasmon can be many eV wide, and another zero could have counted. Its energy hasn't been tested against measurement."], "structure": {"cell": {"a": 7.614}, "sites": [["La", "4a", 0, 0, 0], ["Pt", "16e", 0.6241, 0.6241, 0.6241], ["Zn", "4c", 0.25, 0.25, 0.25]], "relaxed_in": "r²SCAN", "starting_structure": "a calculated one from the Alexandria database"}, "values": {"unscreened_plasma_energy_of_free_electrons_eV": 3.96, "lowest_plasmon_eV": 10.81, "interband_onset_eV": null, "reflectance_percent": {"450 nm": 58, "550 nm": 52, "633 nm": 52, "650 nm": 51}, "permittivity_at_633_nm": {"ε1": 7.3, "ε2": 23}, "dip_in_reflectance": {"wavelength_nm": 680, "reflectance_percent": 50}, "interband_ε2": {"0.5 eV": 50, "0.75 eV": 20, "1 eV": 50, "1.25 eV": 36, "1.5 eV": 25, "2 eV": 24, "3 eV": 15, "5 eV": 9.2}, "colour_CIELAB": {"L*": 78, "a*": 0, "b*": -3, "C*": 3}, "sunlight_absorbed_by_an_opaque_piece_percent": 43, "daylight_through_a_10_nm_film_percent": 19, "absorption_of_a_small_sphere_in_water_um2_per_um3": {"400 to 700 nm": 12, "700 to 1350 nm": 4.9}, "mean_interband_ε2_from_800_to_2500_nm": 35}, "ground_state": {"method": "r²SCAN", "program": "dft", "energy_above_hull_meV_per_atom": 81, "magnetic_order": "none"}, "notes_on_the_results": {"notes": ["The mean ε₁ first rises through zero at 0.74 eV, but with an ε₂ of 24 that is too damped to count as a plasmon. The lowest zero that is sharp, or has little loss, is the plasmon at 10.81 eV.", "Up to 8 eV, the mean ε₂ of the transitions between bands has local peaks of 51 at 0.5 eV, 52 at 1.1 eV and 25 at 2.4 eV. It is already over 1 at 0.3 eV, the lowest energy that is looked at, so no onset is given. A clear window, in which it stays under 1 just above the plasmon, is looked for only where the plasmon lies under 5 eV.", "The absorption of a small sphere of it in water has no strong, clear peak between 0.5 and 5 eV, but rises to 52 μm² per μm³ by 5 eV. The sphere's plasmon needs ε₁ near −3.5 and a small ε₂.", "The remaining notes are on the crystal's structure and ground state.", "The crystal lies 81 meV per atom above another structure of this formula, one built by analogy with a form of LaNi₄Al, in space group Cmmm."]}, "run_times": {"this_property": ["r²SCAN single point with independent-particle optics (6 atoms, 8×8×8 k-mesh, 113 bands, k·p interpolation between the k-points): 66 s on 4 vCPUs (Intel Xeon)."]}}